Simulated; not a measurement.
{"formula": "AgPb2IBr4", "space_group": "C2/m", "property": "spin–orbit splittings at the band edges", "method": {"name": "r²SCAN with spin–orbit coupling", "program": "dft", "known_error": "In our tests on 11 semiconductors with no atom heavier than tellurium, r²SCAN's split-off energies were typically 5% under the measured ones (in Carrier and Wei, arXiv:cond-mat/0403409), while its gaps are usually too narrow, and its spin splittings have had only one test against measurement (Sakano et al., arXiv:1205.3005)."}, "notes": ["The bands, and so the gap, were made self-consistent with spin–orbit coupling, with no atom moved.", "The crystal has an inversion, which with time reversal keeps every level twofold, so no band's spins are split.", "Coordinates of k are in the reciprocal axes of the conventional cell.", "The remaining notes are on the crystal's structure and ground state.", "r²SCAN+rVV10 puts Cu's and Ag's filled d levels too high, so such a compound's gap is typically 1 to 2 eV too narrow, and can close.", "With spin–orbit coupling a gap in r²SCAN+rVV10 is usually too narrow, so it needn't be nearer the real one than the gap without."], "caution": "The crystal's structure or ground state is in some doubt; see the notes after the results.", "structure": {"cell": {"a": 13.337, "b": 4.263, "c": 9.236, "beta": 113.01}, "sites": [["Ag", "2a", 0, 0, 0], ["Pb", "4i", 0.1883, 0, 0.728], ["I", "2d", 0, 0.5, 0.5], ["Br", "4i", 0.1663, 0, 0.309], ["Br", "4i", 0.3745, 0, 0.0575]], "relaxed_in": "r²SCAN+rVV10", "starting_structure": "a calculated one from the Alexandria database"}, "values": {"r²SCAN_gap_without_the_coupling_eV": 2.78, "r²SCAN_gap_with_the_coupling_eV": 2.02, "valence_top_at": "zone-boundary point k = (0, 0, 0.5)", "conduction_bottom_at": "zone-boundary point k = (1, 0, 0)", "valence_spin_splitting_meV": 0, "valence_spin_splitting_coefficient_α_eV_Å": 0, "conduction_spin_splitting_meV": 0, "conduction_spin_splitting_coefficient_α_eV_Å": 0}, "ground_state": {"method": "r²SCAN+rVV10", "program": "dft", "energy_above_hull_meV_per_atom": 29, "magnetic_order": "none"}, "notes_on_the_results": {"notes": ["Without the coupling, neither edge is a threefold level that lies clear of the other bands, so no split-off energy is given.", "The remaining notes are on the crystal's structure and ground state.", "The crystal's relaxation moved far from the starting structure."]}, "run_times": {"this_property": ["r²SCAN single point, 2 runs (8 atoms): 10 s (36 k-points) and 25 s (180 k-points) on 4 vCPUs (Intel Xeon).", "r²SCAN single point with band energies, 3 runs (8 atoms, 36 k-points): from 11 s (bands at 20 k-points) to 27 s (bands at 90 k-points) on 4 vCPUs (Intel Xeon), summing to 56 s.", "r²SCAN+SOC single point with band energies (8 atoms, 36 k-points, with a search for the band edges over many further k-points): 13 s on 16 vCPUs (Intel Xeon).", "Together these used 9.5 vCPU-minutes."]}}